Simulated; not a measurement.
{"what": "The passage of one Pt atom through graphene with a single C vacancy, at 4% biaxial tension.", "series": ["Metals through graphene with a single C vacancy, at 4% biaxial tension (the metal changes)", "Pt through graphene with a single C vacancy, under biaxial tension (the strain changes)"], "method": "Plane-wave PAW DFT in our DFT code, with a smooth cutoff about 570 eV, Gaussian smearing of 0.05 eV, a dipole correction and a search for lower electronic states at each minimum and top. Structures, and every value that names no other method, are from r²SCAN+rVV10 on a shifted 2×2 k-mesh, at its own lattice constant. The values of HSE06+rVV10, rev-vdW-DF2, RPBE are single points at those structures, and not their own minima or saddles. HSE06's rVV10 has our DFT code's own fitted damping. RPBE has no dispersion. Each value under energies includes the change that r²SCAN+rVV10 gave on a shifted 4×4 k-mesh. The periodic cell is neutral, with one guest, and the sheet free-standing, with no substrate, metal film or field. Energies are static, with no zero-point or thermal terms, and with collinear spin and no spin–orbit coupling.", "search": "The learned potential PET-MAD-S 1.6 proposed the structures: it dropped the atom on up to ten spots of each face (or of one, where they're alike) and put it at 16 random places in the sheet, all within 2.3 Å of the defect's middle, and relaxed 9 ways through, of which 1 had its minima relaxed in DFT. The minima and tops given here were then relaxed in r²SCAN+rVV10, with every atom free and the cell fixed, the tops by a climbing elastic band. The atom was also dropped into the widest channel in r²SCAN+rVV10 itself. The path is the lowest over all those hops, which may be joined through copies by symmetry. Hops that looked far lower than the highest weren't climbed. No path was tried on which the atom stays behind in place of one of the sheet's, so a lower route may exist.", "lab_check": "The barriers are unchecked, as we found no measured one for a metal's passage through a known opening. Against related measurements, mostly on supported sheets or bulk crystals, r²SCAN+rVV10 missed two of our marks. Taking a top under the free atom's energy plus 0.3 eV as passable, it gave 4 of 5 reported outcomes (3 of them inferred with DFT's help), but not the only one that was blocked, Au at bilayer silica. For K on graphene it gave a binding 46% (0.46 eV) stronger, and a height just over 7% lower, than those on graphite, against marks of 25% and 7%. It met our marks on 6 bond lengths in graphene's holes (1.2% off on average; 4 are EXAFS fits of N-doped carbon powders) and on adatoms' sites and magnetism (5 of 6 right, but not Co's site).", "known_errors": "The search can miss a lower path or minimum. A second one, with other random starts and twice the effort, moved 5 of 58 random cases' barriers by over 0.1 eV: one down by 0.4 eV (53%), and four up by 8 to 14%. Another learned potential led DFT to a barrier over 0.1 eV lower in 2 of 27 (by 4 to 5%), and to such a deeper minimum in 1 of 28 (by 7% of its binding). Cells about twice as large moved 10 barriers by 0.05 eV on average (1.5% of their mean, but 45% of the smallest), and their binding energies by up to 7%, though the cases that depend most on the k-mesh weren't among them. In 4 cases VASP, on the same structures, differed by up to 0.02 eV in the barrier (at most 8%) and up to 0.13 eV in the binding energy (29% of that one).", "definitions": "A minimum counts if the guest has pulled none of the sheet's atoms from its place and lies within 3.1 Å of the defect's axis, or else only where no other was found. A landing is the lowest such one that an atom dropped from that side relaxed into, which can lie within the sheet, or at which the proposed paths stopped at over 0.5 Å from the middle on that side, if the way from there has the same top. A barrier is the path's top over that landing, so it leaves out the energy to get away again afterwards. The binding energy is the free atom's and the empty sheet's, less that of the deepest minimum that counts, which needn't lie on the path. A height is over the sheet's middle plane, as that lies about the atom. The solid metal is fcc Pt.", "empty_sheet": {"cell": "C71", "unstrained_lattice_constant_A": 2.455, "faces_are_alike": true, "widest_straight_channel_radius_to_the_nuclei_A": 1.65, "buckling_A": 0.0, "cell_moment_muB": {"r²SCAN+rVV10": 2.0, "HSE06+rVV10": 2.0, "rev-vdW-DF2": 2.0, "RPBE": 2.0}, "work_function_of_the_upper_face_eV": 4.65, "about": "This is the lowest form that was found from starts near the plain cut. One whose atoms have hopped to other sites could be lower.", "largest_move_as_the_opening_relaxed_A": 0.21}, "free_atom_moment_muB": {"r²SCAN+rVV10": 2.0, "HSE06+rVV10": 2.0, "rev-vdW-DF2": 2.0, "RPBE": 2.0}, "outcome": "In r²SCAN+rVV10 the opening holds the atom 6.4 eV more tightly than the perfect sheet does, so getting away costs more than passing.", "energies": {"barrier_from_above_eV": {"r²SCAN+rVV10": 1.45, "HSE06+rVV10": 1.54, "rev-vdW-DF2": 1.58, "RPBE": 1.75}, "binding_energy_eV": {"r²SCAN+rVV10": 8.43, "HSE06+rVV10": 8.37, "rev-vdW-DF2": 8.51, "RPBE": 7.46}, "top_over_the_free_atom_eV": {"r²SCAN+rVV10": -6.98, "HSE06+rVV10": -6.83, "rev-vdW-DF2": -6.93, "RPBE": -5.71}, "deepest_minimum_over_the_solid_metal_eV": {"r²SCAN+rVV10": -2.32}, "top_over_the_solid_metal_eV": {"r²SCAN+rVV10": -0.87}, "deepest_minimum_over_an_adatom_on_the_perfect_sheet_eV": {"r²SCAN+rVV10": -6.36, "HSE06+rVV10": -6.44, "rev-vdW-DF2": -6.38, "RPBE": -6.12}, "top_over_an_adatom_on_the_perfect_sheet_eV": {"r²SCAN+rVV10": -4.91, "HSE06+rVV10": -4.9, "rev-vdW-DF2": -4.8, "RPBE": -4.37}}, "agreement": {"barrier_from_above": "The 4 functionals span 0.30 eV (21% of r²SCAN+rVV10's value), and agree on the sign.", "binding_energy": "The 4 functionals span 1.05 eV (12% of r²SCAN+rVV10's value), and agree on the sign.", "top_over_the_free_atom": "The 4 functionals span 1.27 eV (18% of r²SCAN+rVV10's value), and agree on the sign."}, "rates": {"about": "log₁₀ of the passages a second of an atom at the upper landing, by Arrhenius's law with an assumed, and not calculated, attempt frequency of 10¹³ per second. It leaves out getting away on the far side, and the atom's leaving by easier ways.", "at_100_C": {"r²SCAN+rVV10": -6.6, "HSE06+rVV10": -7.8, "rev-vdW-DF2": -8.3, "RPBE": -10.6, "spread_in_decades": 4.1}, "at_400_C": {"r²SCAN+rVV10": 2.1, "HSE06+rVV10": 1.5, "rev-vdW-DF2": 1.2, "RPBE": -0.1, "spread_in_decades": 2.2}}, "landing_from_above": {"height_A": 0.96, "nearest_neighbours_A": {"C": [1.91, 1.91, 1.91]}, "guest_hirshfeld_moment_muB": 0.0, "guest_bader_charge_e": 0.36, "largest_move_of_a_sheet_atom_A": 0.21, "cell_moment_muB": {"r²SCAN+rVV10": 0.0, "HSE06+rVV10": 0.0, "rev-vdW-DF2": 0.0, "RPBE": 0.0}, "work_function_of_the_upper_face_eV": 4.34}, "top_of_the_path": {"height_A": -0.0, "nearest_neighbours_A": {"C": [1.83, 1.83, 1.83]}, "guest_hirshfeld_moment_muB": 0.0, "guest_bader_charge_e": 0.34, "largest_move_of_a_sheet_atom_A": 0.2, "cell_moment_muB": {"r²SCAN+rVV10": 0.0, "HSE06+rVV10": 0.0, "rev-vdW-DF2": 0.0, "RPBE": 0.0}, "work_function_of_the_upper_face_eV": 4.47, "energy_of_bending_the_sheet_alone_eV": 0.74}, "path": {"about": "From above to below, in r²SCAN+rVV10, without the finer mesh. Energies count from the landing from above, and the images' include the smearing's entropy.", "steps": [{"minimum_eV": 0.0, "height_A": 0.96, "nearest_neighbours_A": {"C": [1.91, 1.91, 1.91]}}, {"hop": "climbed", "top_eV": 1.45, "images_height_A": [0.96, 0.71, -0.0, -0.71, -0.96], "images_eV": [0.0, 0.25, 1.45, 0.24, 0.0], "images_cell_moment_muB": [0, 0, 0, 0, 0]}, {"minimum_eV": 0.0, "height_A": -0.96, "nearest_neighbours_A": {"C": [1.91, 1.91, 1.91]}}], "crosses_this_far_from_the_axis_A": 0.0}, "structures": {"about": "Cartesian positions in Å, from r²SCAN+rVV10, of the guest and of 24 of the sheet's atoms about its way.", "cell": [[15.318, 0.0, 0.0], [-7.659, 13.265, 0.0], [0.0, 0.0, 14.0]], "empty": ["C 1.42 -0.82 0.00", "C -1.27 2.25 0.00", "C 0.03 1.68 0.00", "C -1.28 3.72 0.00", "C 1.29 -2.23 0.00", "C 2.57 -2.97 0.00", "C 2.57 0.00 0.00", "C 3.85 -0.74 0.00", "C 1.30 2.27 0.00", "C 2.57 1.50 0.00", "C 0.00 4.45 0.00", "C 1.30 3.74 0.00", "C 3.84 -2.22 0.00", "C 3.83 2.22 0.00", "C -3.86 -0.76 0.00", "C -3.85 -2.23 0.00", "C -2.59 -2.99 0.00", "C -2.58 -0.03 0.00", "C -1.44 -0.87 0.00", "C -3.82 2.20 0.00", "C -2.55 1.47 0.00", "C 0.00 -4.43 0.00", "C -1.32 -2.26 0.00", "C -0.01 -2.98 0.00"], "landing_from_above": ["Pt 0.00 0.00 1.06", "C 1.48 -0.85 0.20", "C -1.31 2.28 0.08", "C 0.00 1.71 0.20", "C -1.29 3.74 0.01", "C 1.32 -2.27 0.07", "C 2.59 -2.99 0.00", "C 2.63 -0.01 0.07", "C 3.89 -0.75 0.00", "C 1.30 2.28 0.08", "C 2.58 1.49 0.05", "C 0.00 4.46 0.00", "C 1.29 3.74 0.00", "C 3.86 -2.23 -0.01", "C 3.84 2.22 0.01", "C -3.89 -0.75 0.00", "C -3.86 -2.23 -0.01", "C -2.59 -2.99 0.00", "C -2.63 -0.01 0.07", "C -1.48 -0.85 0.20", "C -3.84 2.22 0.01", "C -2.58 1.49 0.05", "C 0.00 -4.43 0.00", "C -1.32 -2.27 0.07", "C 0.00 -2.98 0.05"], "top_of_the_path": ["Pt 0.00 0.00 0.00", "C 1.59 -0.92 0.00", "C -1.33 2.33 0.00", "C 0.00 1.84 0.00", "C -1.31 3.78 0.00", "C 1.35 -2.31 0.00", "C 2.62 -3.02 0.00", "C 2.68 -0.01 0.00", "C 3.92 -0.76 0.00", "C 1.33 2.33 0.00", "C 2.59 1.50 0.00", "C 0.00 4.48 0.00", "C 1.31 3.78 0.00", "C 3.88 -2.24 0.00", "C 3.85 2.22 0.00", "C -3.92 -0.76 0.00", "C -3.88 -2.24 0.00", "C -2.62 -3.02 0.00", "C -2.68 -0.01 0.00", "C -1.59 -0.92 0.00", "C -3.85 2.22 0.00", "C -2.59 1.50 0.00", "C 0.00 -4.45 0.00", "C -1.35 -2.31 0.00", "C 0.00 -2.99 0.00"]}, "run_times": ["relaxation with r²SCAN+rVV10 in our DFT code (2 atoms): 4 s on 8 vCPUs (AMD EPYC).", "starting structures, relaxed by the learned potential PET-MAD-S 1.6 (71 atoms): 55 s on 4 vCPUs (AMD EPYC).", "r²SCAN+rVV10 relaxations in our DFT code, with searches for lower electronic states, 17 runs (71 to 72 atoms): 135 to 890 s each on 16 vCPUs (AMD EPYC, Intel Xeon).", "a search for resting places and paths, by the learned potential PET-MAD-S 1.6 (72 atoms): 305 s on 8 vCPUs (Intel Xeon).", "r²SCAN+rVV10 climbing elastic band in our DFT code, with a search for lower electronic states at its top (72 atoms): 588 s on 16 vCPUs (AMD EPYC).", "single points in our DFT code, with searches for lower electronic states, by r²SCAN+rVV10, rev-vdW-DF2, RPBE, 4 runs (1 to 72 atoms): 229 to 2,720 s each on 16 vCPUs (AMD EPYC, Intel Xeon).", "HSE06+rVV10 single point in our DFT code, started from r²SCAN+rVV10's, with searches for lower electronic states, 2 runs (72 atoms): 47 to 63 s each on one H100.", "single points in our DFT code, with searches for lower electronic states, by r²SCAN+rVV10 (71 atoms): 164 s on 16 vCPUs (AMD EPYC).", "HSE06+rVV10 single point in our DFT code, started from r²SCAN+rVV10's, with searches for lower electronic states, 2 runs (1 to 71 atoms): 36 to 45 s each on one H200.", "r²SCAN+rVV10 relaxation of the solid metal in our DFT code (1 atoms): 10 s on 8 vCPUs (AMD EPYC)."]}